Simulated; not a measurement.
{"formula": "Cu2MnAl", "space_group": "Fm-3m", "property": "surface energy and work function", "of": {"face": "(1 0 0)", "termination": "half a plane of Cu, with MnAl at 1.48 Å beneath it as cut"}, "method": {"name": "r²SCAN on a slab", "program": "dft", "known_error": "In our r²SCAN tests on four faces of Fe and Ni, work functions were 0.25 to 1.0 eV too low, and Fe's mean surface energy matched measurement; other magnets' are untested."}, "notes": ["Those differ slightly, which adds to the error of any difference between the runs, and can by itself fail a check.", "The slab was started in the crystal's magnetic order, and no other was tried at the face.", "The surface stress is rough: in our test on one face of a metal, it went from 0.8 to 1.9 N/m with the mesh and the thickness.", "The moments are sizes, for each element's outermost atoms, however deep those lie. Each is within a sphere whose radius is about 0.4 of its atom's shortest bond, so a change in that bond at the face changes the value by that alone.", "The cut leaves half of one plane on each side, and a face that ends in a whole plane can have very different values.", "The cut breaks 22.9 Cu–Al (2.56 Å), 22.9 Cu–Cu (2.95 Å), 22.9 Cu–Mn (2.56 Å) and 11.5 Mn–Al (2.95 Å) bonds per nm², for the two new faces together.", "The slab is bare and stoichiometric. A learned potential (PET-OMat) chose its cut and starting positions, from which r²SCAN relaxed it. A reconstruction may have been missed, and no other thickness was tried.", "The remaining notes are on the crystal's structure and ground state.", "r²SCAN can give a metal moments that are too large, or that the real one lacks, and can choose the wrong order."], "structure": {"cell": {"a": 5.907}, "sites": [["Cu", "8c", 0.25, 0.25, 0.25], ["Mn", "4a", 0, 0, 0], ["Al", "4b", 0.5, 0.5, 0.5]], "relaxed_in": "r²SCAN", "starting_structure": "a measured one from the Crystallography Open Database", "slab": {"atoms": 32, "thickness_A": 11.8, "surface_cell": {"a": 4.18, "b": 8.35, "gamma": 90.0}}}, "values": {"surface_energy_J_per_m2": 1.94, "work_function_eV": 4.42, "tensile_surface_stress_averaged_over_directions_N_per_m": 1.0, "outer_atoms_move_out_from_slab_middle_A": {"Cu": -0.2}, "moment_within_spheres_of_topmost_atoms_μB": {"Mn": 3.88}, "their_moment_within_spheres_in_the_crystal_μB": {"Mn": 3.73}}, "ground_state": {"method": "r²SCAN", "program": "dft", "energy_above_hull_meV_per_atom": 0, "magnetic_order": "ferromagnetic"}, "notes_on_the_results": {"notes": ["Another cut of this face gives 1.86 J/m², as the mean of its two sides."]}, "run_times": {"this_property": ["The learned potential PET-OMat, first guess at the structure, which DFT may not use (4 atoms): 6 s on 4 vCPUs (AMD EPYC).", "The learned potential PET-OMat, screening and relaxations of candidate slabs, 3 runs (at most 96 atoms): from 20 s (1 face) to 90 s (7 faces) on 16 vCPUs, summing to 2.3 min.", "r²SCAN relaxation in a fixed cell, 6 runs (spin-polarised, cell with vacuum): from 20 s (12 atoms, 81 k-points, 4 steps) to 2.5 min (24 atoms, 45 k-points, 5 steps) on 16 vCPUs (AMD EPYC), summing to 5.8 min.", "r²SCAN single point, 7 runs (spin-polarised): from 18 s (12 atoms, 169 k-points, cell with vacuum) to 2.2 min (24 atoms, 104 k-points, cell with vacuum) on 16 vCPUs (AMD EPYC), summing to 8.2 min.", "r²SCAN single point, 3 runs (4 atoms, spin-polarised): from 52 s (3,380 k-points) to 1.7 min (4,160 k-points) on 4 vCPUs, summing to 3.6 min.", "r²SCAN single point (16 atoms, 169 k-points, spin-polarised, cell with vacuum): 58 s on 16 vCPUs (AMD EPYC).", "Together these used 4.9 vCPU-hours.", "These runs were for 6 cuts of its faces together."]}}